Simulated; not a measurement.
{"material": "amorphous Y₀.₆P₀.₄O₁.₉ on 4H-SiC", "family": "amorphous insulators on GaN and silicon carbide", "design": {"channel": "4H-SiC", "host": "Y", "guest": "P", "share": 0.4, "nitrogen": 0}, "what": "one periodic stack of amorphous Y₀.₆P₀.₄O₁.₉ and 4H-SiC(0001), with two interfaces", "formula": "Y19C120H24O73P13Si120", "method": "Quenched from the melt with the learned potential PET-MAD, and partly relaxed in r²SCAN with the channel's inner planes held. The barriers use this stack's line-up, HSE06 edges for the channel, and dielectric-dependent PBE0 edges for the vibrating glass. The channel is two mirrored halves, whose backs are capped with hydrogen and face each other across a gap.", "check_against_measurements": {"summary": "Barriers for holes were compared with 18 photoemission values from three groups, mostly of simple oxides on GaN. A change of insulator within one group's values was 0.63 eV off, against 1.03 eV for predicting no change, but among the metal oxides alone it was hardly better than predicting no change. Barriers for electrons failed the same check (1.6 eV off, no better than no change), and oxynitrides, the interface's own dipole and the other properties are unchecked.", "properties": {"barrier for holes": {"bar": "missed, with an error in a change of 0.63 eV, where 0.5 was allowed and predicting no change gives 1.03", "least_change_taken_as_resolved": "0.65 eV"}}, "failed": {"barrier for electrons": "an error in a change of 1.63 eV, against a bar of 0.50 and 1.60 for predicting no change"}}, "known_limit": "Against 12 measured cases on GaN and SiC, ten of this method's conduction edges were within about 0.8 eV, as often high as low. MgO's was about 3 eV too low, and that of an oxide of Al and Ti 1.5 eV too high. So a change in the barrier for electrons between insulators was no better than predicting none.", "caveats": ["By our own rule, a cell is partly crystallised if its cations' strongest Bragg peak is over half a perfect crystal's. Glassy ones have 0.15 to 0.4 of it, and some lie between.", "The hybrid's gaps of these glasses can miss those of real films by about 2 eV either way. Silica's is 9.9 eV against a measured 8.9 (Afanas'ev and Stesmans, 2000), and MgO's barriers on GaN are 2.3 eV for holes and 0.1 for electrons, against a measured 1.2 and 2.8 (Supardan and colleagues, 2019)."], "quench_ps": 13.8, "partly_crystallised": false, "strongest_bragg_peak_of_the_cations": 0.193, "barriers_ev": {"electrons": 1.58, "holes": 2.741}, "r2scan_gap_at_one_k_point_ev": 3.068, "largest_force_left_ev_angstrom": 0.402, "structure_from_learned_potential": {"lattice_angstrom": [[9.228, 5.328, 0.0], [-9.228, 5.328, 0.0], [0.0, 0.0, 43.997]], "sites_fractional": [["Si", 0.008, 0.514, 0.624], ["Si", 0.1717, 0.8443, 0.6227], ["Si", 0.0014, 0.0056, 0.6238], ["Si", 0.1721, 0.3398, 0.625], ["Si", 0.3367, 0.6755, 0.6238], ["Si", 0.3433, 0.1714, 0.6222], ["Si", 0.5044, 0.5055, 0.6196], ["Si", 0.6685, 0.8373, 0.6239], ["Si", 0.5029, 0.0035, 0.6235], ["Si", 0.6709, 0.3433, 0.6212], ["Si", 0.8343, 0.6713, 0.6213], ["Si", 0.8377, 0.1695, 0.6248], ["C", 0.1716, 0.6753, 0.6085], ["C", 0.3388, 0.0055, 0.6076], ["C", 0.1718, 0.1718, 0.61], ["C", 0.3363, 0.5056, 0.6095], ["C", 0.5036, 0.8376, 0.6088], ["C", 0.5049, 0.3396, 0.6071], ["C", 0.6695, 0.6721, 0.6077], ["C", 0.835, 0.0041, 0.6089], ["C", 0.672, 0.1745, 0.6102], ["C", 0.8381, 0.5065, 0.6085], ["C", 0.0001, 0.838, 0.6092], ["C", 0.0042, 0.3402, 0.6108], ["Si", 0.1677, 0.6682, 0.5659], ["Si", 0.3341, 0.0004, 0.5654], ["Si", 0.1671, 0.1675, 0.5664], ["Si", 0.3332, 0.5008, 0.5658], ["Si", 0.5003, 0.834, 0.566], ["Si", 0.5006, 0.3338, 0.5647], ["Si", 0.6672, 0.6681, 0.565], ["Si", 0.8334, 0.0008, 0.566], ["Si", 0.6677, 0.168, 0.5662], ["Si", 0.8344, 0.5009, 0.5653], ["Si", 0.9998, 0.8342, 0.5658], ["Si", 0.0007, 0.3343, 0.5667], ["C", 0.1667, 0.5, 0.5515], ["C", 0.3333, 0.8333, 0.5515], ["C", 0.1667, 1.0, 0.5515], ["C", 0.3333, 0.3333, 0.5515], ["C", 0.5, 0.6667, 0.5515], ["C", 0.5, 0.1667, 0.5515], ["C", 0.6667, 0.5, 0.5515], ["C", 0.8333, 0.8333, 0.5515], ["C", 0.6667, 1.0, 0.5515], ["C", 0.8333, 0.3333, 0.5515], ["C", 0.0, 0.6667, 0.5515], ["C", 0.0, 0.1667, 0.5515], ["Si", 0.1667, 0.5, 0.5084], ["Si", 0.3333, 0.8333, 0.5084], ["Si", 0.1667, 1.0, 0.5084], ["Si", 0.3333, 0.3333, 0.5084], ["Si", 0.5, 0.6667, 0.5084], ["Si", 0.5, 0.1667, 0.5084], ["Si", 0.6667, 0.5, 0.5084], ["Si", 0.8333, 0.8333, 0.5084], ["Si", 0.6667, 1.0, 0.5084], ["Si", 0.8333, 0.3333, 0.5084], ["Si", 0.0, 0.6667, 0.5084], ["Si", 0.0, 0.1667, 0.5084], ["C", 0.1667, 0.6667, 0.4941], ["C", 0.3333, 0.0, 0.4941], ["C", 0.1667, 0.1667, 0.4941], ["C", 0.3333, 0.5, 0.4941], ["C", 0.5, 0.8333, 0.4941], ["C", 0.5, 0.3333, 0.4941], ["C", 0.6667, 0.6667, 0.4941], ["C", 0.8333, 0.0, 0.4941], ["C", 0.6667, 0.1667, 0.4941], ["C", 0.8333, 0.5, 0.4941], ["C", 0.0, 0.8333, 0.4941], ["C", 0.0, 0.3333, 0.4941], ["Si", 0.1667, 0.6667, 0.4512], ["Si", 0.3333, 0.0, 0.4512], ["Si", 0.1667, 0.1667, 0.4512], ["Si", 0.3333, 0.5, 0.4512], ["Si", 0.5, 0.8333, 0.4512], ["Si", 0.5, 0.3333, 0.4512], ["Si", 0.6667, 0.6667, 0.4512], ["Si", 0.8333, 0.0, 0.4512], ["Si", 0.6667, 0.1667, 0.4512], ["Si", 0.8333, 0.5, 0.4512], ["Si", 0.0, 0.8333, 0.4512], ["Si", 0.0, 0.3333, 0.4512], ["C", 1.0, 0.5, 0.437], ["C", 0.1667, 0.8333, 0.437], ["C", 0.0, 0.0, 0.437], ["C", 0.1667, 0.3333, 0.437], ["C", 0.3333, 0.6667, 0.437], ["C", 0.3333, 0.1667, 0.437], ["C", 0.5, 0.5, 0.437], ["C", 0.6667, 0.8333, 0.437], ["C", 0.5, 1.0, 0.437], ["C", 0.6667, 0.3333, 0.437], ["C", 0.8333, 0.6667, 0.437], ["C", 0.8333, 0.1667, 0.437], ["Si", 1.0, 0.5, 0.394], ["Si", 0.1667, 0.8333, 0.394], ["Si", 0.0, 0.0, 0.394], ["Si", 0.1667, 0.3333, 0.394], ["Si", 0.3333, 0.6667, 0.394], ["Si", 0.3333, 0.1667, 0.394], ["Si", 0.5, 0.5, 0.394], ["Si", 0.6667, 0.8333, 0.394], ["Si", 0.5, 1.0, 0.394], ["Si", 0.6667, 0.3333, 0.394], ["Si", 0.8333, 0.6667, 0.394], ["Si", 0.8333, 0.1667, 0.394], ["C", 0.1667, 0.6667, 0.3796], ["C", 0.3333, 0.0, 0.3796], ["C", 0.1667, 0.1667, 0.3796], ["C", 0.3333, 0.5, 0.3796], ["C", 0.5, 0.8333, 0.3796], ["C", 0.5, 0.3333, 0.3796], ["C", 0.6667, 0.6667, 0.3796], ["C", 0.8333, 0.0, 0.3796], ["C", 0.6667, 0.1667, 0.3796], ["C", 0.8333, 0.5, 0.3796], ["C", 0.0, 0.8333, 0.3796], ["C", 0.0, 0.3333, 0.3796], ["H", 0.1667, 0.6667, 0.3553], ["H", 0.3333, 0.0, 0.3553], ["H", 0.1667, 0.1667, 0.3553], ["H", 0.3333, 0.5, 0.3553], ["H", 0.5, 0.8333, 0.3553], ["H", 0.5, 0.3333, 0.3553], ["H", 0.6667, 0.6667, 0.3553], ["H", 0.8333, 0.0, 0.3553], ["H", 0.6667, 0.1667, 0.3553], ["H", 0.8333, 0.5, 0.3553], ["H", 0.0, 0.8333, 0.3553], ["H", 0.0, 0.3333, 0.3553], ["Si", 0.001, 0.5016, 0.9989], ["Si", 0.1634, 0.8313, 0.9984], ["Si", 0.9971, 0.9978, 0.0029], ["Si", 0.1656, 0.3288, 0.0007], ["Si", 0.3298, 0.6705, 0.9971], ["Si", 0.3258, 0.1591, 0.0017], ["Si", 0.4964, 0.5028, 0.9992], ["Si", 0.661, 0.8312, 0.9995], ["Si", 0.4961, 0.9974, 0.9981], ["Si", 0.6634, 0.3331, 0.0061], ["Si", 0.8283, 0.6682, 1.0], ["Si", 0.8371, 0.1697, 0.9985], ["C", 0.1635, 0.6662, 0.0141], ["C", 0.3316, 0.9985, 0.0145], ["C", 0.1643, 0.1645, 0.0163], ["C", 0.3301, 0.4998, 0.0127], ["C", 0.4973, 0.8336, 0.0141], ["C", 0.4946, 0.3322, 0.013], ["C", 0.6615, 0.6644, 0.0146], ["C", 0.8307, 0.0011, 0.0138], ["C", 0.6673, 0.1669, 0.0126], ["C", 0.8307, 0.5, 0.014], ["C", 0.9966, 0.8314, 0.0145], ["C", 0.0009, 0.3337, 0.0135], ["Si", 0.1668, 0.6669, 0.0565], ["Si", 0.3325, 0.9986, 0.057], ["Si", 0.1661, 0.1661, 0.0583], ["Si", 0.3329, 0.501, 0.0565], ["Si", 0.4986, 0.8329, 0.0565], ["Si", 0.4988, 0.3335, 0.0577], ["Si", 0.6653, 0.6665, 0.0572], ["Si", 0.8326, 0.0004, 0.0571], ["Si", 0.667, 0.1659, 0.0573], ["Si", 0.8335, 0.5006, 0.0577], ["Si", 0.9997, 0.8329, 0.0573], ["Si", 0.0008, 0.3336, 0.0569], ["C", 0.1667, 0.5, 0.0714], ["C", 0.3333, 0.8333, 0.0714], ["C", 0.1667, 1.0, 0.0714], ["C", 0.3333, 0.3333, 0.0714], ["C", 0.5, 0.6667, 0.0714], ["C", 0.5, 0.1667, 0.0714], ["C", 0.6667, 0.5, 0.0714], ["C", 0.8333, 0.8333, 0.0714], ["C", 0.6667, 1.0, 0.0714], ["C", 0.8333, 0.3333, 0.0714], ["C", 0.0, 0.6667, 0.0714], ["C", 0.0, 0.1667, 0.0714], ["Si", 0.1667, 0.5, 0.1145], ["Si", 0.3333, 0.8333, 0.1145], ["Si", 0.1667, 1.0, 0.1145], ["Si", 0.3333, 0.3333, 0.1145], ["Si", 0.5, 0.6667, 0.1145], ["Si", 0.5, 0.1667, 0.1145], ["Si", 0.6667, 0.5, 0.1145], ["Si", 0.8333, 0.8333, 0.1145], ["Si", 0.6667, 1.0, 0.1145], ["Si", 0.8333, 0.3333, 0.1145], ["Si", 0.0, 0.6667, 0.1145], ["Si", 0.0, 0.1667, 0.1145], ["C", 0.1667, 0.6667, 0.1288], ["C", 0.3333, 0.0, 0.1288], ["C", 0.1667, 0.1667, 0.1288], ["C", 0.3333, 0.5, 0.1288], ["C", 0.5, 0.8333, 0.1288], ["C", 0.5, 0.3333, 0.1288], ["C", 0.6667, 0.6667, 0.1288], ["C", 0.8333, 0.0, 0.1288], ["C", 0.6667, 0.1667, 0.1288], ["C", 0.8333, 0.5, 0.1288], ["C", 0.0, 0.8333, 0.1288], ["C", 0.0, 0.3333, 0.1288], ["Si", 0.1667, 0.6667, 0.1717], ["Si", 0.3333, 0.0, 0.1717], ["Si", 0.1667, 0.1667, 0.1717], ["Si", 0.3333, 0.5, 0.1717], ["Si", 0.5, 0.8333, 0.1717], ["Si", 0.5, 0.3333, 0.1717], ["Si", 0.6667, 0.6667, 0.1717], ["Si", 0.8333, 0.0, 0.1717], ["Si", 0.6667, 0.1667, 0.1717], ["Si", 0.8333, 0.5, 0.1717], ["Si", 0.0, 0.8333, 0.1717], ["Si", 0.0, 0.3333, 0.1717], ["C", 1.0, 0.5, 0.1859], ["C", 0.1667, 0.8333, 0.1859], ["C", 0.0, 0.0, 0.1859], ["C", 0.1667, 0.3333, 0.1859], ["C", 0.3333, 0.6667, 0.1859], ["C", 0.3333, 0.1667, 0.1859], ["C", 0.5, 0.5, 0.1859], ["C", 0.6667, 0.8333, 0.1859], ["C", 0.5, 1.0, 0.1859], ["C", 0.6667, 0.3333, 0.1859], ["C", 0.8333, 0.6667, 0.1859], ["C", 0.8333, 0.1667, 0.1859], ["Si", 1.0, 0.5, 0.2289], ["Si", 0.1667, 0.8333, 0.2289], ["Si", 0.0, 0.0, 0.2289], ["Si", 0.1667, 0.3333, 0.2289], ["Si", 0.3333, 0.6667, 0.2289], ["Si", 0.3333, 0.1667, 0.2289], ["Si", 0.5, 0.5, 0.2289], ["Si", 0.6667, 0.8333, 0.2289], ["Si", 0.5, 1.0, 0.2289], ["Si", 0.6667, 0.3333, 0.2289], ["Si", 0.8333, 0.6667, 0.2289], ["Si", 0.8333, 0.1667, 0.2289], ["C", 0.1667, 0.6667, 0.2432], ["C", 0.3333, 0.0, 0.2432], ["C", 0.1667, 0.1667, 0.2432], ["C", 0.3333, 0.5, 0.2432], ["C", 0.5, 0.8333, 0.2432], ["C", 0.5, 0.3333, 0.2432], ["C", 0.6667, 0.6667, 0.2432], ["C", 0.8333, 0.0, 0.2432], ["C", 0.6667, 0.1667, 0.2432], ["C", 0.8333, 0.5, 0.2432], ["C", 0.0, 0.8333, 0.2432], ["C", 0.0, 0.3333, 0.2432], ["H", 0.1667, 0.6667, 0.2676], ["H", 0.3333, 0.0, 0.2676], ["H", 0.1667, 0.1667, 0.2676], ["H", 0.3333, 0.5, 0.2676], ["H", 0.5, 0.8333, 0.2676], ["H", 0.5, 0.3333, 0.2676], ["H", 0.6667, 0.6667, 0.2676], ["H", 0.8333, 0.0, 0.2676], ["H", 0.6667, 0.1667, 0.2676], ["H", 0.8333, 0.5, 0.2676], ["H", 0.0, 0.8333, 0.2676], ["H", 0.0, 0.3333, 0.2676], ["O", 0.0156, 0.0156, 0.9644], ["O", 0.8576, 0.5231, 0.8808], ["Y", 0.5965, 0.4792, 0.8634], ["O", 0.0345, 0.0161, 0.722], ["O", 0.5787, 0.6527, 0.8009], ["O", 0.8271, 0.1065, 0.7976], ["Y", 0.3734, 0.5467, 0.6949], ["O", 0.0028, 0.2641, 0.9095], ["Y", 0.9218, 0.3427, 0.8673], ["O", 0.3492, 0.1347, 0.72], ["O", 0.7516, 0.2902, 0.7123], ["O", 0.4091, 0.376, 0.9084], ["O", 0.4091, 0.8948, 0.719], ["Y", 0.7924, 0.2409, 0.7569], ["O", 0.3572, 0.0257, 0.8965], ["O", 0.1129, 0.9502, 0.7693], ["O", 0.3328, 0.6743, 0.6608], ["O", 0.439, 0.7948, 0.892], ["O", 0.3956, 0.4271, 0.7787], ["O", 0.162, 0.2894, 0.9628], ["O", 0.9819, 0.4928, 0.9629], ["O", 0.8488, 0.8028, 0.7475], ["O", 0.5926, 0.351, 0.9461], ["Y", 0.1705, 0.4307, 0.7577], ["P", 0.4224, 0.5304, 0.8061], ["O", 0.4056, 0.4622, 0.8386], ["O", 0.1561, 0.4603, 0.8701], ["O", 0.6356, 0.3541, 0.7637], ["O", 0.9486, 0.7588, 0.8521], ["O", 0.9766, 0.262, 0.7342], ["Y", 0.8317, 0.5014, 0.9334], ["O", 0.1829, 0.5474, 0.715], ["O", 0.6579, 0.7671, 0.8807], ["P", 0.9753, 0.6928, 0.8801], ["O", 0.1285, 0.7148, 0.8809], ["O", 0.4967, 0.006, 0.9621], ["O", 0.4199, 0.1868, 0.796], ["O", 1.0, 0.0126, 0.661], ["O", 0.1735, 0.8632, 0.6588], ["P", 0.6666, 0.5152, 0.6738], ["O", 0.0127, 0.5373, 0.6608], ["O", 0.6618, 0.0029, 0.8635], ["O", 0.1431, 0.7131, 0.8071], ["O", 0.6541, 0.5636, 0.9148], ["Y", 0.1178, 0.911, 0.8204], ["Y", 0.5806, 0.9891, 0.8163], ["Y", 0.1926, 0.28, 0.8787], ["Y", 0.198, 0.744, 0.6939], ["O", 0.4944, 0.7767, 0.8398], ["O", 0.6732, 0.8287, 0.6607], ["O", 0.788, 0.0219, 0.9174], ["O", 0.6303, 0.4339, 0.8154], ["O", 0.9997, 0.2056, 0.8422], ["P", 0.0126, 0.8824, 0.7409], ["O", 0.5259, 0.5081, 0.6588], ["O", 0.373, 0.1856, 0.6586], ["O", 0.844, 0.1616, 0.6623], ["O", 0.3006, 0.568, 0.8029], ["P", 0.9714, 0.1275, 0.8107], ["O", 0.8551, 0.187, 0.9612], ["O", 0.9942, 0.4798, 0.7731], ["O", 0.6685, 0.8247, 0.9636], ["O", 0.9463, 0.7457, 0.91], ["O", 0.5068, 0.2421, 0.8628], ["Y", 0.2561, 0.6612, 0.8482], ["O", 0.3278, 0.6811, 0.9612], ["P", 0.9936, 0.5766, 0.7994], ["O", 0.2764, 0.3481, 0.7234], ["O", 0.5087, 0.8979, 0.7711], ["P", 0.3728, 0.0883, 0.8653], ["P", 0.1568, 0.1479, 0.9505], ["O", 0.821, 0.6643, 0.9636], ["Y", 0.5282, 0.1472, 0.6953], ["O", 0.481, 0.4971, 0.961], ["P", 0.5217, 0.8749, 0.7371], ["Y", 0.6931, 0.5924, 0.7672], ["Y", 0.7865, 0.8168, 0.9265], ["P", 0.5815, 0.2967, 0.7964], ["O", 0.6742, 0.0025, 0.7273], ["O", 0.5099, 0.7276, 0.7296], ["O", 0.7811, 0.2649, 0.9135], ["Y", 0.3351, 0.8547, 0.9314], ["O", 0.146, 0.1254, 0.9173], ["O", 0.3711, 0.9792, 0.8402], ["O", 0.168, 0.8396, 0.9624], ["O", 0.5088, 0.0076, 0.6596], ["O", 0.8033, 0.6463, 0.66], ["P", 0.5269, 0.4391, 0.9331], ["Y", 0.281, 0.1947, 0.7595], ["O", 0.9564, 0.4832, 0.828], ["O", 0.6669, 0.2209, 0.8055], ["Y", 0.204, 0.164, 0.6883], ["O", 0.0557, 0.7854, 0.7242], ["O", 0.6654, 0.3755, 0.6607], ["Y", 0.8193, 0.9734, 0.6931], ["O", 0.2356, 0.1002, 0.8557], ["O", 0.1, 0.2232, 0.7892], ["O", 0.8939, 0.6356, 0.791], ["P", 0.8532, 0.1791, 0.9254], ["O", 0.9614, 0.9828, 0.8161], ["Y", 0.9638, 0.3585, 0.6919], ["O", 0.2955, 0.1543, 0.9639], ["O", 0.1838, 0.3475, 0.6627], ["O", 0.6478, 0.5219, 0.7072], ["P", 0.5714, 0.8403, 0.8713]]}, "structure_after_r2scan": {"lattice_angstrom": [[9.228, 5.328, 0.0], [-9.228, 5.328, 0.0], [0.0, 0.0, 43.997]], "sites_fractional": [["Si", 0.0069, 0.5092, 0.624], ["Si", 0.1704, 0.8408, 0.6233], ["Si", 0.999, 0.0029, 0.6226], ["Si", 0.1714, 0.3356, 0.6245], ["Si", 0.3353, 0.6713, 0.6238], ["Si", 0.3414, 0.1697, 0.6222], ["Si", 0.5044, 0.5033, 0.6196], ["Si", 0.6675, 0.8356, 0.6239], ["Si", 0.5013, 0.001, 0.624], ["Si", 0.67, 0.339, 0.6205], ["Si", 0.8335, 0.6684, 0.6213], ["Si", 0.8367, 0.1692, 0.624], ["C", 0.1704, 0.6724, 0.6087], ["C", 0.3374, 0.0032, 0.608], ["C", 0.1707, 0.1689, 0.6093], ["C", 0.3363, 0.5029, 0.6094], ["C", 0.5019, 0.8354, 0.6092], ["C", 0.5042, 0.3374, 0.6071], ["C", 0.6691, 0.6702, 0.6078], ["C", 0.8332, 0.0027, 0.6085], ["C", 0.6697, 0.171, 0.6098], ["C", 0.8374, 0.5038, 0.6084], ["C", 0.9995, 0.8352, 0.6092], ["C", 0.0044, 0.338, 0.6103], ["Si", 0.1677, 0.6679, 0.566], ["Si", 0.3339, 0.9999, 0.5657], ["Si", 0.1671, 0.1669, 0.5661], ["Si", 0.3334, 0.5004, 0.5659], ["Si", 0.5, 0.8337, 0.5662], ["Si", 0.5004, 0.3335, 0.5647], ["Si", 0.6672, 0.6679, 0.5651], ["Si", 0.8329, 0.0005, 0.5659], ["Si", 0.6671, 0.1672, 0.566], ["Si", 0.8345, 0.5006, 0.5653], ["Si", 0.9996, 0.8334, 0.5658], ["Si", 0.0009, 0.334, 0.5666], ["C", 0.1667, 0.5, 0.5515], ["C", 0.3333, 0.8333, 0.5515], ["C", 0.1667, 1.0, 0.5515], ["C", 0.3333, 0.3333, 0.5515], ["C", 0.5, 0.6667, 0.5515], ["C", 0.5, 0.1667, 0.5515], ["C", 0.6667, 0.5, 0.5515], ["C", 0.8333, 0.8333, 0.5515], ["C", 0.6667, 1.0, 0.5515], ["C", 0.8333, 0.3333, 0.5515], ["C", 0.0, 0.6667, 0.5515], ["C", 0.0, 0.1667, 0.5515], ["Si", 0.1667, 0.5, 0.5084], ["Si", 0.3333, 0.8333, 0.5084], ["Si", 0.1667, 1.0, 0.5084], ["Si", 0.3333, 0.3333, 0.5084], ["Si", 0.5, 0.6667, 0.5084], ["Si", 0.5, 0.1667, 0.5084], ["Si", 0.6667, 0.5, 0.5084], ["Si", 0.8333, 0.8333, 0.5084], ["Si", 0.6667, 1.0, 0.5084], ["Si", 0.8333, 0.3333, 0.5084], ["Si", 0.0, 0.6667, 0.5084], ["Si", 0.0, 0.1667, 0.5084], ["C", 0.1667, 0.6667, 0.4941], ["C", 0.3333, 0.0, 0.4941], ["C", 0.1667, 0.1667, 0.4941], ["C", 0.3333, 0.5, 0.4941], ["C", 0.5, 0.8333, 0.4941], ["C", 0.5, 0.3333, 0.4941], ["C", 0.6667, 0.6667, 0.4941], ["C", 0.8333, 0.0, 0.4941], ["C", 0.6667, 0.1667, 0.4941], ["C", 0.8333, 0.5, 0.4941], ["C", 0.0, 0.8333, 0.4941], ["C", 0.0, 0.3333, 0.4941], ["Si", 0.1667, 0.6667, 0.4512], ["Si", 0.3333, 0.0, 0.4512], ["Si", 0.1667, 0.1667, 0.4512], ["Si", 0.3333, 0.5, 0.4512], ["Si", 0.5, 0.8333, 0.4512], ["Si", 0.5, 0.3333, 0.4512], ["Si", 0.6667, 0.6667, 0.4512], ["Si", 0.8333, 0.0, 0.4512], ["Si", 0.6667, 0.1667, 0.4512], ["Si", 0.8333, 0.5, 0.4512], ["Si", 0.0, 0.8333, 0.4512], ["Si", 0.0, 0.3333, 0.4512], ["C", 1.0, 0.5, 0.437], ["C", 0.1667, 0.8333, 0.437], ["C", 0.0, 0.0, 0.437], ["C", 0.1667, 0.3333, 0.437], ["C", 0.3333, 0.6667, 0.437], ["C", 0.3333, 0.1667, 0.437], ["C", 0.5, 0.5, 0.437], ["C", 0.6667, 0.8333, 0.437], ["C", 0.5, 1.0, 0.437], ["C", 0.6667, 0.3333, 0.437], ["C", 0.8333, 0.6667, 0.437], ["C", 0.8333, 0.1667, 0.437], ["Si", 1.0, 0.5, 0.394], ["Si", 0.1667, 0.8333, 0.394], ["Si", 0.0, 0.0, 0.394], ["Si", 0.1667, 0.3333, 0.394], ["Si", 0.3333, 0.6667, 0.394], ["Si", 0.3333, 0.1667, 0.394], ["Si", 0.5, 0.5, 0.394], ["Si", 0.6667, 0.8333, 0.394], ["Si", 0.5, 1.0, 0.394], ["Si", 0.6667, 0.3333, 0.394], ["Si", 0.8333, 0.6667, 0.394], ["Si", 0.8333, 0.1667, 0.394], ["C", 0.1667, 0.6667, 0.3796], ["C", 0.3333, 0.0, 0.3796], ["C", 0.1667, 0.1667, 0.3796], ["C", 0.3333, 0.5, 0.3796], ["C", 0.5, 0.8333, 0.3796], ["C", 0.5, 0.3333, 0.3796], ["C", 0.6667, 0.6667, 0.3796], ["C", 0.8333, 0.0, 0.3796], ["C", 0.6667, 0.1667, 0.3796], ["C", 0.8333, 0.5, 0.3796], ["C", 0.0, 0.8333, 0.3796], ["C", 0.0, 0.3333, 0.3796], ["H", 0.1667, 0.6667, 0.3553], ["H", 0.3333, 0.0, 0.3553], ["H", 0.1667, 0.1667, 0.3553], ["H", 0.3333, 0.5, 0.3553], ["H", 0.5, 0.8333, 0.3553], ["H", 0.5, 0.3333, 0.3553], ["H", 0.6667, 0.6667, 0.3553], ["H", 0.8333, 0.0, 0.3553], ["H", 0.6667, 0.1667, 0.3553], ["H", 0.8333, 0.5, 0.3553], ["H", 0.0, 0.8333, 0.3553], ["H", 0.0, 0.3333, 0.3553], ["Si", 0.002, 0.4989, 0.9999], ["Si", 0.1652, 0.8282, 0.9986], ["Si", 0.998, 0.9967, 0.0027], ["Si", 0.1658, 0.3271, 0.001], ["Si", 0.3313, 0.6656, 0.9986], ["Si", 0.3266, 0.158, 0.0029], ["Si", 0.4959, 0.4959, 0.0008], ["Si", 0.661, 0.8276, 0.9993], ["Si", 0.4993, 0.9979, 0.9987], ["Si", 0.6613, 0.335, 0.9995], ["Si", 0.8338, 0.6683, 0.9999], ["Si", 0.835, 0.1678, 0.9987], ["C", 0.1653, 0.6641, 0.0147], ["C", 0.3322, 0.9961, 0.0144], ["C", 0.1638, 0.1629, 0.0165], ["C", 0.3309, 0.4966, 0.0134], ["C", 0.4987, 0.832, 0.0142], ["C", 0.4951, 0.3287, 0.0142], ["C", 0.6635, 0.6618, 0.0142], ["C", 0.8305, 0.9987, 0.0133], ["C", 0.6677, 0.1694, 0.012], ["C", 0.8309, 0.4981, 0.0134], ["C", 0.9997, 0.832, 0.0145], ["C", 0.0008, 0.3306, 0.0138], ["Si", 0.1667, 0.6666, 0.0569], ["Si", 0.3328, 0.9983, 0.0571], ["Si", 0.1659, 0.1659, 0.0584], ["Si", 0.3328, 0.4998, 0.0569], ["Si", 0.4993, 0.833, 0.0567], ["Si", 0.4996, 0.3325, 0.0575], ["Si", 0.6658, 0.6657, 0.057], ["Si", 0.8323, 0.9999, 0.0569], ["Si", 0.6671, 0.1674, 0.0563], ["Si", 0.8328, 0.4996, 0.0568], ["Si", 0.0002, 0.8328, 0.0573], ["Si", 0.0004, 0.3329, 0.057], ["C", 0.1667, 0.5, 0.0714], ["C", 0.3333, 0.8333, 0.0714], ["C", 0.1667, 1.0, 0.0714], ["C", 0.3333, 0.3333, 0.0714], ["C", 0.5, 0.6667, 0.0714], ["C", 0.5, 0.1667, 0.0714], ["C", 0.6667, 0.5, 0.0714], ["C", 0.8333, 0.8333, 0.0714], ["C", 0.6667, 1.0, 0.0714], ["C", 0.8333, 0.3333, 0.0714], ["C", 0.0, 0.6667, 0.0714], ["C", 0.0, 0.1667, 0.0714], ["Si", 0.1667, 0.5, 0.1145], ["Si", 0.3333, 0.8333, 0.1145], ["Si", 0.1667, 1.0, 0.1145], ["Si", 0.3333, 0.3333, 0.1145], ["Si", 0.5, 0.6667, 0.1145], ["Si", 0.5, 0.1667, 0.1145], ["Si", 0.6667, 0.5, 0.1145], ["Si", 0.8333, 0.8333, 0.1145], ["Si", 0.6667, 1.0, 0.1145], ["Si", 0.8333, 0.3333, 0.1145], ["Si", 0.0, 0.6667, 0.1145], ["Si", 0.0, 0.1667, 0.1145], ["C", 0.1667, 0.6667, 0.1288], ["C", 0.3333, 0.0, 0.1288], ["C", 0.1667, 0.1667, 0.1288], ["C", 0.3333, 0.5, 0.1288], ["C", 0.5, 0.8333, 0.1288], ["C", 0.5, 0.3333, 0.1288], ["C", 0.6667, 0.6667, 0.1288], ["C", 0.8333, 0.0, 0.1288], ["C", 0.6667, 0.1667, 0.1288], ["C", 0.8333, 0.5, 0.1288], ["C", 0.0, 0.8333, 0.1288], ["C", 0.0, 0.3333, 0.1288], ["Si", 0.1667, 0.6667, 0.1717], ["Si", 0.3333, 0.0, 0.1717], ["Si", 0.1667, 0.1667, 0.1717], ["Si", 0.3333, 0.5, 0.1717], ["Si", 0.5, 0.8333, 0.1717], ["Si", 0.5, 0.3333, 0.1717], ["Si", 0.6667, 0.6667, 0.1717], ["Si", 0.8333, 0.0, 0.1717], ["Si", 0.6667, 0.1667, 0.1717], ["Si", 0.8333, 0.5, 0.1717], ["Si", 0.0, 0.8333, 0.1717], ["Si", 0.0, 0.3333, 0.1717], ["C", 1.0, 0.5, 0.1859], ["C", 0.1667, 0.8333, 0.1859], ["C", 0.0, 0.0, 0.1859], ["C", 0.1667, 0.3333, 0.1859], ["C", 0.3333, 0.6667, 0.1859], ["C", 0.3333, 0.1667, 0.1859], ["C", 0.5, 0.5, 0.1859], ["C", 0.6667, 0.8333, 0.1859], ["C", 0.5, 1.0, 0.1859], ["C", 0.6667, 0.3333, 0.1859], ["C", 0.8333, 0.6667, 0.1859], ["C", 0.8333, 0.1667, 0.1859], ["Si", 1.0, 0.5, 0.2289], ["Si", 0.1667, 0.8333, 0.2289], ["Si", 0.0, 0.0, 0.2289], ["Si", 0.1667, 0.3333, 0.2289], ["Si", 0.3333, 0.6667, 0.2289], ["Si", 0.3333, 0.1667, 0.2289], ["Si", 0.5, 0.5, 0.2289], ["Si", 0.6667, 0.8333, 0.2289], ["Si", 0.5, 1.0, 0.2289], ["Si", 0.6667, 0.3333, 0.2289], ["Si", 0.8333, 0.6667, 0.2289], ["Si", 0.8333, 0.1667, 0.2289], ["C", 0.1667, 0.6667, 0.2432], ["C", 0.3333, 0.0, 0.2432], ["C", 0.1667, 0.1667, 0.2432], ["C", 0.3333, 0.5, 0.2432], ["C", 0.5, 0.8333, 0.2432], ["C", 0.5, 0.3333, 0.2432], ["C", 0.6667, 0.6667, 0.2432], ["C", 0.8333, 0.0, 0.2432], ["C", 0.6667, 0.1667, 0.2432], ["C", 0.8333, 0.5, 0.2432], ["C", 0.0, 0.8333, 0.2432], ["C", 0.0, 0.3333, 0.2432], ["H", 0.1667, 0.6667, 0.2676], ["H", 0.3333, 0.0, 0.2676], ["H", 0.1667, 0.1667, 0.2676], ["H", 0.3333, 0.5, 0.2676], ["H", 0.5, 0.8333, 0.2676], ["H", 0.5, 0.3333, 0.2676], ["H", 0.6667, 0.6667, 0.2676], ["H", 0.8333, 0.0, 0.2676], ["H", 0.6667, 0.1667, 0.2676], ["H", 0.8333, 0.5, 0.2676], ["H", 0.0, 0.8333, 0.2676], ["H", 0.0, 0.3333, 0.2676], ["O", 0.0197, 0.0155, 0.9639], ["O", 0.7986, 0.4923, 0.8735], ["Y", 0.5618, 0.3771, 0.8659], ["O", 0.0113, 0.9645, 0.7176], ["O", 0.5534, 0.5787, 0.8031], ["O", 0.7878, 0.0356, 0.8023], ["Y", 0.3538, 0.5199, 0.6937], ["O", 0.9986, 0.2516, 0.909], ["Y", 0.9252, 0.3427, 0.8687], ["O", 0.3214, 0.0828, 0.7167], ["O", 0.7323, 0.2423, 0.7183], ["O", 0.4512, 0.309, 0.9153], ["O", 0.4072, 0.835, 0.7205], ["Y", 0.8062, 0.1657, 0.7571], ["O", 0.2961, 0.9493, 0.8968], ["O", 0.1009, 0.9136, 0.7647], ["O", 0.3286, 0.6626, 0.6608], ["O", 0.4075, 0.7538, 0.8913], ["O", 0.3402, 0.3555, 0.7849], ["O", 0.1658, 0.2888, 0.963], ["O", 0.9969, 0.4916, 0.9635], ["O", 0.834, 0.7628, 0.7486], ["O", 0.6429, 0.3607, 0.9595], ["Y", 0.1783, 0.4119, 0.7591], ["P", 0.3961, 0.4702, 0.8105], ["O", 0.3827, 0.4015, 0.8428], ["O", 0.1552, 0.4301, 0.8666], ["O", 0.5378, 0.2991, 0.7608], ["O", 0.9611, 0.7277, 0.8444], ["O", 0.961, 0.1922, 0.7219], ["Y", 0.8747, 0.5297, 0.9334], ["O", 0.1682, 0.5179, 0.7155], ["O", 0.6415, 0.7472, 0.8854], ["P", 0.9375, 0.6481, 0.8736], ["O", 0.0528, 0.6028, 0.8811], ["O", 0.4994, 0.0024, 0.9624], ["O", 0.3777, 0.0988, 0.7955], ["O", 0.9937, 0.0091, 0.6593], ["O", 0.1723, 0.8545, 0.6595], ["P", 0.6664, 0.5069, 0.6734], ["O", 0.0096, 0.5248, 0.6608], ["O", 0.6285, 0.9671, 0.865], ["O", 0.1049, 0.6527, 0.8017], ["O", 0.6642, 0.5398, 0.92], ["Y", 0.125, 0.8829, 0.8137], ["Y", 0.5571, 0.9557, 0.8177], ["Y", 0.1644, 0.2384, 0.8743], ["Y", 0.1985, 0.7302, 0.6938], ["O", 0.4836, 0.7371, 0.8405], ["O", 0.6717, 0.8281, 0.6605], ["O", 0.7803, 0.0161, 0.9175], ["O", 0.5853, 0.3395, 0.817], ["O", 0.9735, 0.1711, 0.8427], ["P", 0.9914, 0.8374, 0.738], ["O", 0.5274, 0.5029, 0.6591], ["O", 0.367, 0.1854, 0.6588], ["O", 0.8391, 0.1669, 0.6613], ["O", 0.2872, 0.5258, 0.8068], ["P", 0.9471, 0.0915, 0.8117], ["O", 0.8549, 0.1843, 0.9611], ["O", 0.9746, 0.4187, 0.7691], ["O", 0.6635, 0.8155, 0.9633], ["O", 0.9292, 0.7292, 0.9014], ["O", 0.4892, 0.1463, 0.8633], ["Y", 0.2433, 0.6359, 0.8472], ["O", 0.3311, 0.6658, 0.9626], ["P", 0.9579, 0.5122, 0.7947], ["O", 0.2747, 0.323, 0.7242], ["O", 0.4839, 0.8347, 0.7748], ["P", 0.3351, 0.0162, 0.866], ["P", 0.1624, 0.1487, 0.9509], ["O", 0.8421, 0.6773, 0.9631], ["Y", 0.5222, 0.1489, 0.6949], ["O", 0.4814, 0.4692, 0.9624], ["P", 0.5101, 0.8143, 0.7416], ["Y", 0.6606, 0.5524, 0.7626], ["Y", 0.7812, 0.8069, 0.9267], ["P", 0.535, 0.2285, 0.7918], ["O", 0.6689, 0.9338, 0.7334], ["O", 0.4903, 0.6599, 0.736], ["O", 0.7849, 0.2674, 0.9136], ["Y", 0.343, 0.8365, 0.9345], ["O", 0.1586, 0.1313, 0.9175], ["O", 0.3207, 0.8967, 0.8417], ["O", 0.1676, 0.8251, 0.9623], ["O", 0.5062, 0.0061, 0.6605], ["O", 0.8016, 0.6394, 0.6602], ["P", 0.5512, 0.4143, 0.939], ["Y", 0.2739, 0.1555, 0.7567], ["O", 0.9177, 0.42, 0.8236], ["O", 0.6347, 0.1626, 0.79], ["Y", 0.1861, 0.1421, 0.6876], ["O", 0.0289, 0.7338, 0.7223], ["O", 0.667, 0.3674, 0.6606], ["Y", 0.821, 0.9817, 0.6924], ["O", 0.2252, 0.0613, 0.8542], ["O", 0.0403, 0.1954, 0.7857], ["O", 0.844, 0.5485, 0.7841], ["P", 0.8501, 0.1739, 0.9256], ["O", 0.9809, 0.9712, 0.8152], ["Y", 0.9425, 0.3498, 0.6945], ["O", 0.297, 0.1496, 0.9649], ["O", 0.1864, 0.3381, 0.662], ["O", 0.6481, 0.4988, 0.7069], ["P", 0.5479, 0.8047, 0.8726]]}, "definitions": "The barrier for holes is the channel's valence edge less the insulator's, and that for electrons is the insulator's conduction edge less the channel's. By our own rule, the glass's valence edge passes over one filled level for every 20 anions, which in oxides usually puts it 0.2 to 0.7 eV under the highest, and with nitrogen can put it further. Its conduction edge passes over up to as many empty levels that are spread over fewer than ten atoms.", "run_times": ["r²SCAN and HSE06 on the channel's crystal (8 atoms): 8 s on 16 vCPUs (Intel Xeon).", "melt, quench and vibrations of the glass with PET-MAD, 6 runs (104 atoms): 1,890 to 2,633 s each on 4 vCPUs (AMD EPYC).", "r²SCAN relaxation of the glass in the DFT code, 6 runs (104 atoms): 141 to 347 s each on 16 vCPUs (AMD EPYC, Intel Xeon).", "levels of the glass in the DFT code, once with HSE06 and twice with dielectric-dependent PBE0, 6 runs (104 atoms): 183 to 404 s each on 16 vCPUs (AMD EPYC, Intel Xeon).", "melt and quench of the insulator on the channel with PET-MAD, 10 runs (273 atoms): 1,153 to 1,416 s each on 16 vCPUs (AMD EPYC).", "r²SCAN relaxation of the stack in the DFT code, 10 runs (369 atoms): 202 to 461 s each on 16 vCPUs (AMD EPYC, Intel Xeon)."]}